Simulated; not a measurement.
{"formula": "BaGa2GeSe6", "space_group": "P1", "property": "electronic permittivity and Born charges", "method": {"name": "HSE06 perturbation theory, with the ions held, on the structure from r²SCAN+rVV10", "program": "dft", "known_error": "In our tests of HSE06 on 19 crystals without moments, the electronic permittivity was typically 2% from the measured one, and at worst 35% too low."}, "notes": ["The indices and the reflectance, at normal incidence, hold well below the gap and above the vibrations, and the polarisability is by Clausius and Mossotti's relation. A single permittivity is a mean over directions, and the single index and the reflectance follow from the mean electronic permittivity. The principal indices are listed lowest first, and the birefringence is their spread.", "Tensors have x along a and y in the plane of a and b, and a Born tensor is that of the atom at its site's listed position, with a row for each direction of the field. An element's sites are numbered in the structure's order.", "The structure's stability wasn't tested in HSE06.", "The remaining notes are on the crystal's structure and ground state.", "The gap in r²SCAN+rVV10 is typically 20 to 30% too narrow, by our tests."], "structure": {"cell": {"a": 6.482, "b": 6.543, "c": 6.621, "alpha": 99.33, "beta": 102.23, "gamma": 99.08}, "sites": [["Ba", "1a", 0, 0, 0], ["Ga", "1a", 0.5412, 0.394, 0.8313], ["Ga", "1a", 0.806, 0.5329, 0.4162], ["Ge", "1a", 0.389, 0.8206, 0.5576], ["Se", "1a", 0.1259, 0.5893, 0.2783], ["Se", "1a", 0.2496, 0.1347, 0.5843], ["Se", "1a", 0.4455, 0.7372, 0.8956], ["Se", "1a", 0.5755, 0.2554, 0.1467], ["Se", "1a", 0.7219, 0.881, 0.4672], ["Se", "1a", 0.8866, 0.4474, 0.7573]], "relaxed_in": "r²SCAN+rVV10", "starting_structure": "a calculated one from the Materials Project"}, "values": {"electronic_permittivity": 6.36, "refractive_index": 2.52, "principal_refractive_indices": [2.482, 2.501, 2.584], "birefringence": 0.102, "reflectance_below_the_gap": 0.187, "electronic_polarisability_Å3_per_formula_unit": 40.6, "electronic_permittivity_tensor": [[6.34, 0.08, 0.17], [0.08, 6.32, 0.19], [0.17, 0.19, 6.43]], "born_charges_e": [{"site": "Ba", "mean": 3.13, "tensor": [[3.12, 0.08, 0.14], [-0.02, 3.13, 0.16], [0.13, 0.05, 3.15]]}, {"site": "Ga1", "mean": 2.56, "tensor": [[2.41, -0.08, 0.11], [0.33, 2.86, 0.62], [-0.08, -0.6, 2.41]]}, {"site": "Ga2", "mean": 2.59, "tensor": [[2.52, -0.35, -0.62], [0.22, 2.37, -0.22], [0.43, 0.35, 2.89]]}, {"site": "Ge", "mean": 2.6, "tensor": [[2.84, 0.37, 0.55], [-0.53, 2.52, -0.31], [-0.19, 0.24, 2.43]]}, {"site": "Se1", "mean": -1.76, "tensor": [[-2.22, -0.44, -0.08], [-0.3, -1.73, -0.19], [-0.25, -0.38, -1.33]]}, {"site": "Se2", "mean": -1.78, "tensor": [[-1.38, -0.21, -0.46], [-0.07, -2.14, -0.51], [-0.23, -0.41, -1.82]]}, {"site": "Se3", "mean": -1.75, "tensor": [[-1.73, 0.38, -0.09], [0.48, -2.09, 0.31], [-0.01, 0.25, -1.41]]}, {"site": "Se4", "mean": -1.95, "tensor": [[-1.72, -0.2, -0.15], [-0.37, -1.58, -0.27], [-0.34, -0.09, -2.54]]}, {"site": "Se5", "mean": -1.7, "tensor": [[-2.08, 0.42, 0.41], [0.28, -1.44, 0.03], [0.27, -0.04, -1.58]]}, {"site": "Se6", "mean": -1.95, "tensor": [[-1.76, 0.03, 0.19], [-0.03, -1.88, 0.38], [0.28, 0.63, -2.21]]}]}, "ground_state": {"method": "r²SCAN+rVV10", "program": "dft", "energy_above_hull_meV_per_atom": 0, "magnetic_order": "none"}, "run_times": {"this_property": ["HSE06 single point (10 atoms, 18 k-points): 16 s on 16 vCPUs (AMD EPYC).", "HSE06 DFPT permittivity and Born charges with their ground state (10 atoms, 18 k-points, further k-points of its own for the field's response): 11 min on 16 vCPUs (AMD EPYC).", "Together these used 3.1 vCPU-hours."]}}